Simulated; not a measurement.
{"formula": "Bi3WO7", "space_group": "C2", "property": "Bader charges", "method": {"name": "r²SCAN+U (U = 3 eV on W), with Bader's analysis of the density", "program": "our DFT code", "known_error": "In our tests on over 100 crystals, our DFT code's and VASP's mean charges of an element differed by 0.01 e in the median, and by about 0.3 e at most, in perchlorates, where our DFT code's match a calculation with all the electrons."}, "notes": ["Sites are numbered by element in the order of the structure's list, and are given only where an element's atoms differ by 0.05 e or more.", "A Bader charge is not an oxidation state: in a salt it's usually smaller, and in an alloy it also counts how the atoms share the space.", "Our own script averages the atoms' charges, and gives any maximum of the density on a bond between two like atoms of a non-metal or metalloid to those atoms.", "The values leave out spin–orbit coupling.", "The remaining notes are on the crystal's structure and ground state.", "The gap in r²SCAN+U may be too narrow, but a U on Mo or W can also open a gap in a crystal that is really a metal.", "The magnetic orders were compared without spin–orbit coupling, which is strong on W, and can change which is lowest.", "r²SCAN+U can choose the wrong magnetic order, or give one to a crystal that really has none.", "A U can give moments to a compound with one d electron that really has none, as it does the metal SrVO₃, and VO₂, whose ions really pair.", "With a U, an order of the d orbitals can distort a crystal far more than it really does."], "caution": "The crystal's structure or ground state is in some doubt; see the notes after the results.", "values": {"mean_charges_e": {"Bi": 1.97, "W": 2.86, "O": -1.25}, "charges_of_unlike_sites_e": {"O1": -1.27, "O2": -1.28, "O3": -1.28, "O4": -1.27, "O5": -1.23, "O6": -1.29, "O7": -1.17, "O8": -1.24, "O9": -1.27, "O10": -1.28}, "mean_basin_volumes_Å3": {"Bi": 18.4, "W": 10.1, "O": 14.0}}, "structure": {"cell": {"a": 7.766, "b": 11.04, "c": 7.621, "beta": 90.98}, "sites": [["Bi", "4c", 0.0475, 0, 0.2489], ["Bi", "4c", 0.2337, 0.2602, 0.0203], ["Bi", "4c", 0.2386, 0.7419, 0.4929], ["W", "4c", 0.0054, 0.4914, 0.2504], ["O", "2a", 0, 0.1513, 0], ["O", "2a", 0, 0.4215, 0], ["O", "2a", 0, 0.8905, 0], ["O", "2b", 0, 0.1583, 0.5], ["O", "2b", 0, 0.5293, 0.5], ["O", "2b", 0, 0.8771, 0.5], ["O", "4c", 0.1586, 0.6081, 0.1957], ["O", "4c", 0.1645, 0.3532, 0.2883], ["O", "4c", 0.202, 0.6103, 0.778], ["O", "4c", 0.2056, 0.379, 0.7199]], "relaxed_in": "r²SCAN+U (U = 3 eV on W)", "starting_structure": "a calculated one from the Alexandria database"}, "ground_state": {"method": "r²SCAN+U", "program": "our DFT code", "energy_above_hull_meV_per_atom": 80, "magnetic_order": "antiferromagnetic"}, "notes_on_the_results": {"notes": ["The remaining notes are on the crystal's structure and ground state.", "The crystal's relaxation began in space group C222_1 with 22 atoms in the primitive cell, and didn't keep that symmetry.", "Started from a learned potential's guess instead, DFT relaxes the crystal into another form, with space group P1 and 14.89 Å³ per atom, which is 4 meV per atom lower.", "The ground state's band edges weren't searched for again with spin–orbit coupling, so its gap with that may be too wide."]}, "run_times": {"this_property": ["Our DFT code, r²SCAN+U single point with Bader charges (44 atoms, 64 k-points, spin-polarised): 89 s on 16 vCPUs (AMD EPYC)."]}}